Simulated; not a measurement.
{"kind": "a ferroelectric domain wall's energy and its barrier to moving", "material": "GaN", "phase": "wurtzite (P6₃mc), whose non-polar parent has flat hexagonal layers. That phase is assumed, and needn't be the stable one, nor switch in practice", "condition": "a bulk crystal strained across its polar axis, by +5% in both directions, with c relaxed, as in a film", "wall": "180° wall on (31-40), an IDB* with a kink every 3½ cells, whose step moves those kinks", "method": "Plane-wave PAW DFT at 0 K, with no applied field and no zero-point energy, in our DFT code, whose builds are named with the runs below. The main method is r²SCAN+rVV10, on whose forces the structures were relaxed. The periodic cell has 140 sites and two walls, and is 28 Å long. Its first two vectors are the single domain's, and its third was free, under that domain's own stress, so that the energies are enthalpies. The two domains were joined at a plane and relaxed, from 3 starts. The learned potential PET-MAD then relaxed 15 shaken or shifted copies of one wall, and found no other low form that passed our tests. The step is a climbing elastic band of 7 images, on which one wall moves by 0.80 Å to its next like place, everywhere at once. PET-MAD relaxed 4 starting paths, and DFT 1 of them, with steps that the potential proposed. All that was done again in r²SCAN and PBEsol, each from its own relaxed crystal. The values in LDA and HSE06 are single points on the main method's structures, stretched to each one's own lattice, which tend to agree better than separate relaxations would. Our DFT code's energies are on a 4×2×1 k-mesh through Γ, where the relaxations had it shifted, at a cutoff of 540 eV (510 in HSE06). Its search for lower electronic states was on for each of those points, which were closed shells, without spin. A real wall moves far more easily, by small nuclei and with the help of heat.", "numerical_checks": "In a few early wurtzites and PbTiO₃, VASP's wall energies and barriers on the same structures lay within 3% of these. In 19 walls a search three times as wide changed no energy by over 0.1%, and lowered no barrier by over 3.4 mJ/m² (7%). In short cells of 17 wurtzites and PbTiO₃ the RPA's wall energies lay 3 to 14% over r²SCAN's, and its barriers within 9%. In AgI, CuI and CuBr its energies were 25 to 290% higher, and its barriers up to 41%. In nine fluorites its energies lay within 3%, but for the Pbca wall's, which were about 10 mJ/m² (35 to 71%) lower, and its barriers were up to 54% higher. In longer cells GaN's values moved by under 1%, and the energy and barrier of PbTiO₃'s 90° wall by 1.5 and 11%.", "series": ["The 180° wall on (31-40), an IDB* with a kink every 3½ cells, whose step moves those kinks, in bulk GaN that is strained across its polar axis, changing the biaxial strain"], "lab_check": "No measured barrier or binding energy was found, nor any directly measured wall energy, so those are unchecked. The main method met five of six marks on walls' structure and gap, which were set beforehand. At GaN's (10-10) wall one domain's Ga layers lie 7.5 pm along c from the other's N layers, against a measured 8 ± 1 (7% less), and the wall expands by 4.7 pm, against 0 ± 4, which is the miss (1.7% of the planes' spacing; Labat et al., doi:10.1021/acsnano.5b03857). That plane is lower than (11-20), as is seen. The gap there is unchanged within 0.4%, where luminescence suggests a fall of 0.55% (arXiv:1607.04036). That met its mark only barely, so small changes of a gap shouldn't be trusted. In GaN with 31% Sc, the steps between facing columns are 2% larger for the metals, and 15% smaller for N, than those imaged in a film that its authors modelled at that share (arXiv:2312.08645).", "wall_energy_mJ_per_m2": {"r²SCAN+rVV10": 278.2, "r²SCAN": 263.2, "PBEsol": 257.5, "LDA": 280.2, "HSE06": 255.2}, "barrier_to_one_step_mJ_per_m2": {"r²SCAN+rVV10": 108.6, "r²SCAN": 109.6, "PBEsol": 103.3, "LDA": 109.0, "HSE06": 110.1}, "agreement": "The methods agree on the sign of the wall's energy, and span 9% of the largest value. The methods agree on the sign of the barrier, and span 6% of the largest value.", "frame": "The wall lies in the xy plane, with the domain A above it and B below, and a step moves it upwards, so that B grows. From the non-polar parent, A's cations are shifted against its anions towards +x, and B's towards −x, and at a 90° wall both towards +z as well. A row is a line of atoms along x.", "in_r²SCAN+rVV10": {"single_domain": {"lattice_Å": {"a": 3.336, "c": 5.049}, "tensile_stress_GPa": {"a": 18.5, "c": 0.0}, "change_of_polarisation_as_the_wall_passes_by_Berry_phases_µC_per_cm2": 234.5}, "expansion_across_the_wall_pm": 6, "offset_of_A's_cation_lattice_from_B's_along_x_and_y_pm": [65, 0], "rows_across_the_wall": {"columns": "element, height above the wall (Å), shift along x (Å) from the middle of its three anions in the basal plane and the two along c", "rows": ["Ga -6.5 -0.566", "Ga -6.3 -0.566", "Ga -5.7 -0.566", "Ga -5.5 -0.565", "Ga -4.9 -0.568", "Ga -4.7 -0.565", "Ga -4.1 -0.570", "Ga -3.9 -0.567", "Ga -3.3 -0.569", "Ga -3.1 -0.564", "Ga -2.5 -0.567", "Ga -2.3 -0.562", "Ga -1.7 -0.451", "Ga -1.5 -0.563", "Ga -0.9 -0.451", "Ga -0.7 -0.448", "Ga -0.1 -0.449", "Ga 0.1 0.449", "Ga 0.7 0.448", "Ga 0.9 0.451", "Ga 1.5 0.563", "Ga 1.7 0.451", "Ga 2.3 0.561", "Ga 2.5 0.567", "Ga 3.1 0.564", "Ga 3.3 0.569", "Ga 3.9 0.567", "Ga 4.1 0.570", "Ga 4.7 0.565", "Ga 4.9 0.568", "Ga 5.5 0.565", "Ga 5.7 0.566", "Ga 6.3 0.566", "Ga 6.5 0.566", "Ga 7.1 0.566"]}, "bonds_and_charges": {"about": "An ion's neighbours are the counter-ions within 1.27 times the mean of its three shortest bonds.", "in_a_domain": {"Ga": {"ions_by_number_of_neighbours": {"4": 2}, "shortest_mean_longest_bond_Å": [1.958, 1.995, 2.007], "least_and_most_Bader_charge": [1.64, 1.64]}, "N": {"least_and_most_Bader_charge": [-1.65, -1.64]}}, "within_2.9_Å_of_the_wall": {"Ga": {"ions_by_number_of_neighbours": {"4": 14}, "shortest_mean_longest_bond_Å": [1.955, 1.994, 2.027], "least_and_most_Bader_charge": [1.64, 1.66]}, "N": {"least_and_most_Bader_charge": [-1.66, -1.64]}}, "the_same_at_the_top_of_the_step": {"Ga": {"ions_by_number_of_neighbours": {"4": 15}, "shortest_mean_longest_bond_Å": [1.954, 1.999, 2.411], "least_and_most_Bader_charge": [1.62, 1.66]}, "N": {"least_and_most_Bader_charge": [-1.67, -1.64]}}}, "step": {"wall's_area_in_the_cell_Å2": 60.7, "images'_energies_meV": [0, 146, 358, 411, 332, 411, 358, 146, 0], "share_of_the_step's_dipole_by_formal_charges": [0.0, 0.11, 0.24, 0.33, 0.5, 0.67, 0.76, 0.89, 1.0], "furthest_move": "Ga, by 0.62 Å", "order": "The cell's 2 moving rows go one after another.", "field_that_would_tilt_every_image_below_the_start_to_first_order_MV_per_cm": 21.0}}, "in_r²SCAN": {"lattice_Å": {"a": 3.343, "c": 5.063}, "tensile_stress_GPa": {"a": 18.3, "c": 0.0}, "change_of_polarisation_as_the_wall_passes_by_Berry_phases_µC_per_cm2": 234.5}, "in_PBEsol": {"lattice_Å": {"a": 3.342, "c": 5.061}, "tensile_stress_GPa": {"a": 17.4, "c": 0.0}, "change_of_polarisation_as_the_wall_passes_by_Berry_phases_µC_per_cm2": 234.3}, "band_edges": {"about": "On the k-mesh, with the potentials lined up in the middles of the domains.", "r²SCAN+rVV10": {"gap_of_a_single_domain_eV": 1.698, "gap_of_the_cell_with_walls_eV": 1.669, "shifts_of_its_valence_and_conduction_edges_eV": [0.03, 0.0]}, "HSE06": {"gap_of_a_single_domain_eV": 2.507, "gap_of_the_cell_with_walls_eV": 2.479, "shifts_of_its_valence_and_conduction_edges_eV": [0.02, 0.0]}}, "structure_in_r²SCAN+rVV10": {"about": "The atoms within 5.5 Å of the plane where the domains were joined, in Å.", "cell": [[5.049, 0.0, 0.0], [0.0, 12.027, 0.0], [0.0, 6.946, 28.159]], "atoms": ["Ga 2.120 2.213 -4.973", "N 0.162 2.213 -4.968", "Ga -0.403 9.151 -4.700", "N 2.688 9.150 -4.703", "Ga 2.118 -1.029 -4.175", "N 0.162 -1.027 -4.168", "Ga -0.404 5.915 -3.902", "N 2.687 5.911 -3.902", "Ga 2.119 7.760 -3.372", "N 0.162 7.763 -3.366", "Ga -0.403 2.672 -3.092", "N 2.689 2.678 -3.101", "Ga 2.119 4.524 -2.560", "N 0.164 4.523 -2.566", "Ga -0.402 -0.562 -2.288", "N 2.692 -0.566 -2.302", "Ga 2.138 1.278 -1.796", "N 0.151 1.281 -1.781", "Ga -0.403 8.235 -1.488", "N 2.692 8.227 -1.500", "Ga 2.139 10.068 -0.990", "N 0.152 10.074 -0.977", "Ga -0.385 5.025 -0.713", "N 2.678 5.005 -0.710", "Ga 2.140 6.830 -0.186", "N 0.154 6.846 -0.173", "Ga 0.227 1.761 0.186", "N 2.213 1.745 0.174", "Ga 2.752 3.566 0.714", "N -0.311 3.586 0.710", "Ga 0.228 10.550 0.990", "N 2.215 10.544 0.978", "Ga 2.769 0.356 1.488", "N -0.325 0.364 1.501", "Ga 0.228 7.313 1.797", "N 2.216 7.310 1.782", "Ga 2.768 9.153 2.289", "N -0.325 9.157 2.303", "Ga 0.247 4.066 2.561", "N 2.203 4.067 2.567", "Ga 2.770 5.919 3.093", "N -0.323 5.913 3.101", "Ga 0.248 0.830 3.373", "N 2.205 0.828 3.367", "Ga 2.771 2.676 3.903", "N -0.320 2.680 3.902", "Ga 0.248 9.620 4.176", "N 2.204 9.618 4.169", "Ga 2.769 11.467 4.701", "N -0.321 11.468 4.704", "Ga 0.247 6.378 4.973", "N 2.204 6.377 4.969"]}, "run_times": ["r²SCAN+rVV10 relaxation of the unit cell in our DFT code, with starts or steps proposed by the learned potential PET-MAD, and its Berry phases, 2 runs (4 atoms): 25 to 29 s each on 8 vCPUs (AMD EPYC).", "r²SCAN+rVV10 relaxations and elastic bands of a clean wall in our DFT code, with starts or steps proposed by the learned potential PET-MAD (140 atoms): 2,037 s on 8 vCPUs (AMD EPYC).", "r²SCAN+rVV10 single points in our DFT code, with a search for lower electronic states (140 atoms): 260 s on 8 vCPUs (AMD EPYC).", "LDA relaxation of the unit cell in our DFT code, with starts or steps proposed by the learned potential PET-MAD, and its Berry phases, 2 runs (4 atoms): 28 to 34 s each on 8 vCPUs (AMD EPYC).", "LDA single points in our DFT code, with a search for lower electronic states (140 atoms): 138 s on 8 vCPUs (AMD EPYC).", "HSE06 relaxation of the unit cell in our DFT code, with starts or steps proposed by the learned potential PET-MAD, 2 runs (4 atoms): 28 to 31 s each on 8 vCPUs (AMD EPYC).", "HSE06 single points in our DFT code, with a search for lower electronic states (140 atoms): 75 s on one H200.", "r²SCAN relaxation of the unit cell in our DFT code, with starts or steps proposed by the learned potential PET-MAD, and its Berry phases, 2 runs (4 atoms): 25 to 31 s each on 8 vCPUs (AMD EPYC).", "r²SCAN relaxations and elastic bands of a clean wall in our DFT code, with starts or steps proposed by the learned potential PET-MAD (140 atoms): 1,583 s on 8 vCPUs (AMD EPYC).", "r²SCAN single points in our DFT code, with a search for lower electronic states (140 atoms): 178 s on 8 vCPUs (AMD EPYC).", "PBEsol relaxation of the unit cell in our DFT code, with starts or steps proposed by the learned potential PET-MAD, and its Berry phases, 2 runs (4 atoms): 22 to 28 s each on 8 vCPUs (AMD EPYC).", "PBEsol relaxations and elastic bands of a clean wall in our DFT code, with starts or steps proposed by the learned potential PET-MAD (140 atoms): 2,814 s on 8 vCPUs (AMD EPYC).", "PBEsol single points in our DFT code, with a search for lower electronic states (140 atoms): 138 s on 8 vCPUs (AMD EPYC)."]}